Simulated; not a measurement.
{"formula": "RbNb2PSe10", "space_group": "Pc", "property": "electric field gradients and quadrupole couplings", "method": {"name": "r²SCAN+rVV10", "program": "dft", "known_error": "In our tests on 74 crystals, 83 quadrupole couplings of various elements lay typically 10% from the measured ones, and within 25% four times in five, though small ones can be far off."}, "notes": ["The gradients are for atoms at rest. Vzz is the tensor's principal value of largest size. A coupling is the size of eQVzz/h, for the isotope's tabulated quadrupole moment Q (Stone, IAEA, INDC(NDS)-0833, 2021). A site's number counts its element's sites in the structure's order.", "The remaining notes are on the crystal's structure and ground state.", "The gap in r²SCAN+rVV10 is typically 20 to 30% too narrow, by our tests."], "caution": "Some of these results are doubtful; see the notes after them.", "structure": {"cell": {"a": 7.362, "b": 7.817, "c": 13.591, "beta": 106.35}, "sites": [["Rb", "2a", 0, 0.0159, 0], ["Nb", "2a", 0.4416, 0.4367, 0.2689], ["Nb", "2a", 0.4509, 0.4426, 0.9757], ["P", "2a", 0.5949, 0.0901, 0.1479], ["Se", "2a", 0.1828, 0.3579, 0.3588], ["Se", "2a", 0.1836, 0.3598, 0.8105], ["Se", "2a", 0.1858, 0.4416, 0.0834], ["Se", "2a", 0.384, 0.0955, 0.236], ["Se", "2a", 0.399, 0.3299, 0.6164], ["Se", "2a", 0.4612, 0.0848, 0.9795], ["Se", "2a", 0.6983, 0.3418, 0.4427], ["Se", "2a", 0.7073, 0.3578, 0.164], ["Se", "2a", 0.7199, 0.3827, 0.8832], ["Se", "2a", 0.8049, 0.1053, 0.7009]], "relaxed_in": "r²SCAN+rVV10", "starting_structure": "a measured one from the Crystallography Open Database"}, "values": {"sites": {"Rb": {"Vzz_1e21_V_per_m2": 3.02, "asymmetry": 0.59, "isotope": "87Rb", "quadrupole_coupling_size_MHz": 9.75, "highest_NQR_line_MHz": 5.15}, "Nb1": {"Vzz_1e21_V_per_m2": -5.88, "asymmetry": 0.82, "Vzz_axis": "at 41° to its shortest bond (to Se)", "isotope": "93Nb", "quadrupole_coupling_size_MHz": 45.5, "highest_NQR_line_MHz": 7.15}, "Nb2": {"Vzz_1e21_V_per_m2": 5.66, "asymmetry": 0.89, "Vzz_axis": "at 61° to its shortest bond (to Se)", "isotope": "93Nb", "quadrupole_coupling_size_MHz": 43.8, "highest_NQR_line_MHz": 6.81}, "P": {"Vzz_1e21_V_per_m2": -1.73, "asymmetry": 0.81}, "Se1": {"Vzz_1e21_V_per_m2": 43.8, "asymmetry": 0.17}, "Se2": {"Vzz_1e21_V_per_m2": 45.2, "asymmetry": 0.18}, "Se3": {"Vzz_1e21_V_per_m2": 43.6, "asymmetry": 0.28}, "Se4": {"Vzz_1e21_V_per_m2": 41.1, "asymmetry": 0.77}, "Se5": {"Vzz_1e21_V_per_m2": 45.2, "asymmetry": 0.33}, "Se6": {"Vzz_1e21_V_per_m2": 39.2, "asymmetry": 0.71}, "Se7": {"Vzz_1e21_V_per_m2": 43.4, "asymmetry": 0.16}, "Se8": {"Vzz_1e21_V_per_m2": 34.9, "asymmetry": 0.09}, "Se9": {"Vzz_1e21_V_per_m2": 45.7, "asymmetry": 0.13}, "Se10": {"Vzz_1e21_V_per_m2": 42.7, "asymmetry": 0.27}}}, "ground_state": {"method": "r²SCAN+rVV10", "program": "dft", "energy_above_hull_meV_per_atom": 2, "magnetic_order": "none"}, "notes_on_the_results": {"notes": ["By Löwdin's projections, Nb1's d orbitals hold 4.12 electrons, and dxy + dx²−y² − (dxz + dyz)/2 − dz² is −0.27, with z along the axis of Vzz; Nb2's d orbitals hold 4.11 electrons, and dxy + dx²−y² − (dxz + dyz)/2 − dz² is +0.30, with z along the axis of Vzz. These counts move charge from anions to cations, so they compare only between sites with like neighbours, and to about 0.03 electron. A positive imbalance makes Vzz more positive, but uneven p orbitals, which aren't counted, often outweigh it.", "Where the asymmetry is near 1, Vzz's sign and axis say little."]}, "run_times": {"this_property": ["r²SCAN+rVV10 single point with electric field gradients (28 atoms, 60 k-points): 53 s on 16 vCPUs (AMD EPYC).", "r²SCAN+rVV10 single point (28 atoms, 60 k-points): 87 s on 16 vCPUs (AMD EPYC).", "Together these used 37 vCPU-minutes."]}}